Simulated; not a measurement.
{"formula": "MgNiRhZn", "space_group": "F-43m", "property": "relaxed structure and formation energy", "method": {"name": "r²SCAN", "program": "dft", "known_error": "On alloys and other crystals with few anions or none in our tests, it missed measured formation enthalpies by 0.05 eV per atom and volumes by 1.5% on average. Its competing phases and elements may have used one too. Put on one zero, their energies agreed within 0.13 meV per atom in nine of ten, but about one magnetic run in fifty ended in another state."}, "notes": ["A learned potential took the relaxation's first steps, and DFT finished it. No distortion of lower symmetry was looked for, except any that an order of spins or orbitals brings, so the crystal may be unstable against one.", "The hull is built from a list of measured and predicted phases of these elements, in the same method. Most of those were relaxed by a learned potential and then loosely by DFT, which in a few left the potential's cell as it was.", "In our tests the cohesive energies of 22 transition metals missed by 0.4 eV per atom on average, and a compound carries its elements' errors in proportion.", "The states at the Fermi level are averaged over about 0.1 eV.", "The formation energy is relative to hcp Mg, ferromagnetic fcc Ni, fcc Rh and hcp Zn.", "Our list of phases has no other structure of this formula, so none was compared."], "values": {"formation_energy_eV_per_atom": -0.348, "energy_above_hull_meV_per_atom": 16, "cohesive_energy_eV_per_atom": 3.67, "band_gap_eV": 0.0, "states_at_fermi_level_per_eV_per_atom": 0.41, "unenhanced_sommerfeld_coefficient_mJ_per_K2_per_mol_of_atoms": 0.96, "density_g_per_cm3": 7.91, "volume_Å3_per_atom": 13.19, "magnetic_order": "none", "dimensions_of_bonding": 3, "is_polar": false, "nearest_neighbours_Å": {"Mg–Ni": 2.58, "Mg–Rh": 2.58, "Ni–Zn": 2.58}, "neighbours": {"Mg": "4 Ni at 2.58 Å, 4 Rh at 2.58 Å and 6 Zn at 2.98 Å", "Ni": "4 Zn at 2.58 Å, 4 Mg at 2.58 Å and 6 Rh at 2.98 Å", "Rh": "4 Mg at 2.58 Å, 4 Zn at 2.58 Å and 6 Ni at 2.98 Å", "Zn": "4 Ni at 2.58 Å, 4 Rh at 2.58 Å and 6 Mg at 2.98 Å"}, "lowest_mixture_of_other_formulas": [{"formula": "Mg6Rh5Zn", "space_group": "Immm", "share_of_atoms": 0.375, "formation_energy_eV_per_atom": -0.474, "structure_is_from": "Alexandria"}, {"formula": "NiRhZn2", "space_group": "Fm-3m", "share_of_atoms": 0.25, "formation_energy_eV_per_atom": -0.37, "structure_is_from": "the Materials Project"}, {"formula": "MgNi2", "space_group": "P6_3/mmc", "share_of_atoms": 0.188, "formation_energy_eV_per_atom": -0.167, "structure_is_from": "the Materials Project"}, {"formula": "Ni2RhZn3", "space_group": "Cmmm", "share_of_atoms": 0.188, "formation_energy_eV_per_atom": -0.332, "structure_is_from": "Alexandria"}], "energy_above_that_mixture_meV_per_atom": 16}, "structure": {"cell": {"a": 5.954}, "sites": [["Mg", "4a", 0, 0, 0], ["Ni", "4c", 0.25, 0.25, 0.25], ["Rh", "4d", 0.75, 0.75, 0.75], ["Zn", "4b", 0.5, 0.5, 0.5]], "relaxed_in": "r²SCAN", "before_relaxation": {"source": "a calculated one from the Open Quantum Materials Database", "space_group": "F-43m", "cell": {"a": 6.039}, "sites": [["Mg", "4a", 0, 0, 0], ["Ni", "4c", 0.25, 0.25, 0.25], ["Rh", "4d", 0.75, 0.75, 0.75], ["Zn", "4b", 0.5, 0.5, 0.5]]}}, "notes_on_the_results": {"notes": ["No lower state came from starting with parallel or opposed spins."]}, "run_times": {"relaxation_and_ground_state": ["The learned potential PET-OMat, first guess at the structure, which DFT may not use (4 atoms): 9 s on 4 vCPUs (AMD EPYC).", "r²SCAN single point, 8 runs: from 4 s (4 atoms, 9×9×9 k-mesh, light settings) to 20 s (8 atoms, 432 k-points, spin-polarised, light settings) on 4 vCPUs (AMD EPYC), summing to 70 s.", "r²SCAN relaxation, 2 runs (4 atoms): 8 s (9×9×9 k-mesh, 4 steps) and 20 s (16×16×16 k-mesh, 5 steps) on 4 vCPUs (AMD EPYC).", "r²SCAN single point with band energies (4 atoms, 1,024 k-points, bands at 145 k-points): 9 s on 4 vCPUs (AMD EPYC).", "Together these used 7.7 vCPU-minutes."]}}